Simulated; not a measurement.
{"property": "capture of carriers at a defect's level", "host": "α-Al₂O₃", "formula": "Al2O3", "space_group": "R-3c", "defect": "C on a site of Al next to Zr on a site of Al", "symbol": "C_Al–Zr_Al", "level": "(-2/-3)", "series": ["Capture at the levels of C_Al–Zr_Al in α-Al₂O₃", "Capture at the (-2/-3) level of C_Al in α-Al₂O₃, alone and with a neighbouring defect", "Capture at the (-2/-3) level of Zr_Al in α-Al₂O₃, alone and with a neighbouring defect"], "method": "Every value is calculated by DFT, and not measured, in our plane-wave PAW DFT code. Each is under its method's name: the screened hybrid HSE06; DD-r²SCAN, which is r²SCAN with a share of 1/ε∞ = 0.322 of unscreened exact exchange; the middle-range hybrid HISS; or plain r²SCAN, whose gap is too narrow. The cell has 190 sites, on r²SCAN's lattice, with one mean-value k-point and smooth cutoffs centred on 510 eV (HSE06 and HISS) and 540 eV (DD-r²SCAN and r²SCAN). Each charge's start came from a search of many sites, shapes and spins in r²SCAN and HSE06, on an earlier build. HSE06 relaxed those starts. To find two states that a downhill path joins, one charge's structure is then given the other charge and relaxed. Each method relaxed both states at those spins, and followed each along the line through the minima, with closed shells kept unpolarised. Lower electronic states were searched for at both minima's structures, and not at the other points. The points take a looser SCF tolerance than the default, which moved a test's energy by under 0.2 meV. Where the carrier leaves its orbital on the defect, the difference of the two curves is extended as a straight line. Levels have Kumagai and Oba's correction (Phys. Rev. B 89, 195205), and count from that method's own band edges. The ions beyond the cell are added, as a second vibration that a point charge displaces, to the relaxation energies, Huang–Rhys factors, light, barriers and cross-sections. Cross-sections follow Alkauskas, Yan and Van de Walle (Phys. Rev. B 90, 075202), on each method's anharmonic curves. All take HSE06's electron–phonon coupling with the bands within 26 meV of the edge, uncorrected for the cell's charge, and a point charge's Sommerfeld factor at HSE06's harmonic mean mass. That analysis is by our own code. There is no spin–orbit coupling, dispersion term, vibrational entropy or narrowing of the gap by vibrations.", "lab_check": {"result": "This kind missed most of the marks that were set before it was compared with measurements. Only its levels passed. The figures are HSE06's, mostly for Si, Ge and GaN, and no gate oxide or silicon nitride was checked.", "levels": "Passed in HSE06 and DD-r²SCAN, and missed in the other two. 55 of 57 were found, and missed by 0.13 eV on average (10% of the gap), and by up to 0.67. DD-r²SCAN's missed by 0.13, HISS's by 0.18 and r²SCAN's by 0.28. Differences within a host missed by 0.14 eV, which is 90% of their mean size, though those over 0.2 eV had the right sign in 93% of pairs. The only three in oxides (Ga₂O₃ and ZnO) were all about 0.4 eV too shallow (34 to 71% of their depth). HSE06's gaps of GaN and AlN are 8% too narrow, and the other hybrids' 5 to 16% too wide. Oxides' gaps may be further off.", "relaxation_energies": "Missed. 20 were too large by 0.17 eV on average (53% of the measured mean), as an offset and not a factor, and the other hybrids' were larger still. In GaN about 0.07 eV of that comes from how the measured ones are defined. Changes within a host were good to 28%, and those over 0.1 eV had the right sign in 96% of pairs. Ten phonon energies were 37% too low, largely as they leave out the ions beyond the cell.", "light": "Missed. All 16 energies were too low, by 0.45 eV on average (17%; DD-r²SCAN's missed by 12% and HISS's by 11%) and by up to 1.3 in ZnO, though changes over 0.2 eV within a host all had the right sign. Ten widths in GaN were within 11% on average, but their order was unreliable.", "cross_sections": "Missed badly. 30 of 44 got a value. The 16 that release under three times their relaxation energy were off by a median factor of 10, and by up to 10⁵. The other 14 were off by a median factor of about 6,000, and by up to 10¹⁰ or more, nearly all too low, as were all 7 at attractive centres.", "barriers": "Missed. The cross-sections' own had a value for only 11, which missed by 0.02 eV on average, or as much as their size. Of the 16 classical barriers on the curves, 8 were under 0.1 eV, and the rest were 0.12 to 2.3 eV. So a high barrier or a small cross-section here doesn't show that the real capture is slow."}, "known_error": "A random sample, of 69 levels of 25 defects, was repeated in HSE06 in a cell about twice as large, at one k-point. In gaps over 2 eV the levels moved by 0.3% of the gap on average, the relaxation energies by 1.5% of their mean and the barriers by 5% of theirs. In narrower gaps those were 1.3%, 7% and 27%, the last mostly in a few cases. Cross-sections typically moved under twofold, but at worst by over 10⁵ (in Ge). By the later, fuller set of those repeats, about one in nine distances between the minima, and one in seven Huang–Rhys factors, moved by 10% or more. Searching 26 crossings in all coordinates changed their barriers by about 20% of their mean, and lowered 5 by over 0.1 eV. In a small cell, VASP's HSE06 repeated 172 sums of the two relaxation energies to 0.3% of their mean in the wider gaps, and to 0.5% in the narrower. In one more it ended in another electronic state, and was 55% higher. A barrier that rests on an extended curve is rough. Searching 61 defects again, with three times the random moves, found a lower state at 7 of their 183 stable charges (4%).", "definitions": "Q is the mass-weighted distance along the straight line from the higher charge's minimum (x = 0) to the lower's (x = 1). A charge's relaxation energy is its energy at the other's structure above its own minimum. Its phonon energy is from the cell's curvature along Q about that minimum, and its Huang–Rhys factor counts the phonons in its relaxation. A barrier on the curves is the least classical energy at which the two states meet, with the carrier at its band's edge. Tunnelling or a crossing off the line can make a real activation energy far lower, and a repulsive centre's field adds to it. Marcus's is (released − λ)²/4λ, for the mean relaxation energy λ, where the two are within twofold. A capture is inverted if it releases more than the final charge's relaxation energy. Light's energies are vertical ones, between the level and that band's edge. They're given where they lie in the gap and both charges keep the carrier on the defect, and don't show that it glows. A width is at half height, for a Gaussian. It takes one vibration along the line for all those in the cell, and so is narrower than they would give wherever soft and stiff ones both take part. A cross-section is for direct capture by many phonons alone, into one final structure, and is the coefficient over √(3kT/m), with the density-of-states mass. It leaves out capture through excited or hydrogen-like states, other vibrations, Auger capture and light, so a real one can be far larger. The carrier is taken to be in its band, though many oxides trap holes by themselves. A host's atom between the sites, with an empty site beside it, has sometimes just swung aside by about 1 Å, with its bonds whole. A small v is a vacancy.", "notes_with_values_in_HSE06_unless_they_name_another_method": ["Some of these results are doubtful; see the notes after them."], "band_gap_eV": {"HSE06": 8.11, "DD-r²SCAN": 10.15, "HISS": 9.45, "r²SCAN": 7.15}, "level_above_valence_band_eV": {"HSE06": 5.83, "DD-r²SCAN": 6.8, "HISS": 6.44, "r²SCAN": 5.07}, "distance_between_the_minima_u½Å": {"HSE06": 1.38, "DD-r²SCAN": 1.42, "HISS": 1.41, "r²SCAN": 1.36}, "longest_move_of_an_atom_Å": {"HSE06": 0.1, "DD-r²SCAN": 0.11, "HISS": 0.11, "r²SCAN": 0.09}, "part_of_each_relaxation_energy_from_ions_beyond_the_cell_eV": 0.39, "states": [{"charge": -2, "net_spin_μB": 0, "structure_in_HSE06": "One O lies 0.75 Å from a 6-fold site of Al, with 1 C at 1.22 Å, 1 Zr at 2.09 Å, 6 O at 2.35 to 2.94 Å and 4 Al at 2.85 to 2.98 Å. One Zr lies on a 6-fold site of Al, with 6 O at 1.93 to 2.31 Å and 1 C at 2.16 Å. One C lies on a 4-fold site of O, with 1 O at 1.22 Å, 2 Al at 1.89 to 2.07 Å and 1 Zr at 2.16 Å. Only an atom's twelve nearest neighbours are counted, and others may be as near as the last.", "relaxation_energy_eV": {"HSE06": 1.3, "DD-r²SCAN": 1.39, "HISS": 1.4, "r²SCAN": 1.22}, "phonon_energy_meV": {"HSE06": 63, "DD-r²SCAN": 64, "HISS": 65, "r²SCAN": 61}, "Huang_Rhys_factor": {"HSE06": 18.0, "DD-r²SCAN": 19.0, "HISS": 19.0, "r²SCAN": 17.0}}, {"charge": -3, "net_spin_μB": 1, "structure_in_HSE06": "One O lies 0.75 Å from a 6-fold site of Al, with 1 C at 1.29 Å, 1 Zr at 2.01 Å, 6 O at 2.33 to 2.88 Å and 4 Al at 2.85 to 2.98 Å. One Zr lies on a 6-fold site of Al, with 6 O at 1.96 to 2.31 Å and 1 C at 2.05 Å. One C lies on a 4-fold site of O, with 1 O at 1.29 Å, 2 Al at 1.84 to 1.96 Å and 1 Zr at 2.05 Å. Only an atom's twelve nearest neighbours are counted, and others may be as near as the last.", "relaxation_energy_eV": {"HSE06": 1.3, "DD-r²SCAN": 1.38, "HISS": 1.38, "r²SCAN": 1.24}, "phonon_energy_meV": {"HSE06": 64, "DD-r²SCAN": 65, "HISS": 65, "r²SCAN": 63}, "Huang_Rhys_factor": {"HSE06": 18.0, "DD-r²SCAN": 19.0, "HISS": 19.0, "r²SCAN": 17.0}}], "electron_capture": {"reaction": "C_Al–Zr_Al(-2) + e⁻ → C_Al–Zr_Al(-3)", "centre": "repulsive", "energy_released_eV": {"HSE06": 2.29, "DD-r²SCAN": 3.35, "HISS": 3.0, "r²SCAN": 2.08}, "Marcus's_barrier_eV": {"HSE06": 0.19, "DD-r²SCAN": 0.69, "HISS": 0.47, "r²SCAN": 0.15}, "emitted_light_eV": {"HSE06": 0.99, "DD-r²SCAN": 1.97, "HISS": 1.62, "r²SCAN": 0.84}, "its_width_at_0_K_eV": {"HSE06": 0.74, "DD-r²SCAN": 0.76, "HISS": 0.76}, "absorbed_light_that_frees_the_carrier_eV": {"HSE06": 3.59, "DD-r²SCAN": 4.74, "HISS": 4.4, "r²SCAN": 3.31}, "doubts_on_the_cross_section": "With the coupling at C_Al–Zr_Al(-2) instead, HSE06 gives 2.5e-22 cm².", "direct_multiphonon_cross_section_at_300_K_cm²": {"HSE06": 6.5e-21, "DD-r²SCAN": 1.5e-24, "HISS": 5.2e-23, "r²SCAN": 1.5e-20}, "its_range_among_the_hybrids_in_decades": 3.6, "in_HSE06": {"coupling_eV_per_u½Å": 0.021, "coupling_taken_at": "C_Al–Zr_Al(-3)", "Sommerfeld_factor_at_300_K": 0.00023, "coefficient_at_300_K_cm³_per_s": 1.2e-13, "cross_section_cm²": {"150 K": 3.8e-22, "450 K": 3.2e-20}, "its_activation_energy_near_300_K_eV": 0.1}}, "hole_capture": {"reaction": "C_Al–Zr_Al(-3) + h⁺ → C_Al–Zr_Al(-2)", "centre": "attractive", "energy_released_eV": {"HSE06": 5.83, "DD-r²SCAN": 6.8, "HISS": 6.44, "r²SCAN": 5.07}, "barrier_on_the_curves_eV": {"HSE06": "over 2.5", "DD-r²SCAN": "over 2.5", "HISS": "over 2.5", "r²SCAN": "over 2.5"}, "Marcus's_barrier_eV": {"HSE06": "over 2.5", "DD-r²SCAN": "over 2.5", "HISS": "over 2.5", "r²SCAN": "over 2.5"}, "emitted_light_eV": {"HSE06": 4.53, "DD-r²SCAN": 5.41, "HISS": 5.05, "r²SCAN": 3.85}, "its_width_at_0_K_eV": {"HSE06": 0.74, "DD-r²SCAN": 0.77, "HISS": 0.77, "r²SCAN": 0.71}, "absorbed_light_that_frees_the_carrier_eV": {"HSE06": 7.12, "DD-r²SCAN": 8.18, "HISS": 7.83, "r²SCAN": 6.31}, "doubts_on_the_cross_section": "In HSE06 the capture releases over three times its relaxation energy, where one vibration gives far too little, and other routes usually take over. An attractive centre often captures much faster through its hydrogen-like states.", "direct_multiphonon_cross_section_at_300_K_cm²": {"HSE06": "under 1e-24", "DD-r²SCAN": "under 1e-24", "HISS": "under 1e-24", "r²SCAN": "under 1e-24"}, "in_HSE06": {"coupling_eV_per_u½Å": 0.047, "coupling_taken_at": "C_Al–Zr_Al(-2)", "Sommerfeld_factor_at_300_K": 46.0}}, "agreement_between_methods": {"the_level_lies": {"in the gap's upper half": "HSE06, DD-r²SCAN, HISS and r²SCAN"}, "the_lower_barrier_on_the_curves_is": {"the electron's": "HSE06, DD-r²SCAN, HISS and r²SCAN"}, "the_electron's_capture_is": {"inverted": "HSE06, DD-r²SCAN, HISS and r²SCAN"}, "the_hole's_capture_is": {"inverted": "HSE06, DD-r²SCAN, HISS and r²SCAN"}, "range_of_λ_among_the_hybrids_as_percent_of_its_mean": 7}, "atoms_in_HSE06": {"orbital_that_takes_the_carrier": "By Löwdin's projections at x = 0.5 and one k-point, which can make like atoms differ, it has 39% on C1 (mostly p), 26% on O1 (mostly p) and 14% on Zr1 (mostly d), and 0% on the half of the atoms that is furthest from the defect.", "bonds_and_near_distances_that_change_most_Å_from_-2_to_-3": ["Zr1–C1 2.161 → 2.049", "Al2–C1 2.067 → 1.960", "O5–Zr1 2.100 → 2.185", "Al3–O10 2.016 → 1.932", "O1–Zr1 2.086 → 2.013", "O1–C1 1.216 → 1.289"], "columns": "atom | place at x = 0, in Å from the defect's middle | move to x = 1, in Å | moments at x = 0 and 1, in μB | Bader charges likewise", "nearest_atoms": ["O1 | 0.07 -0.88 0.01 | 0.09 0.01 0.04 | 0.00 0.30 | -1.12 -1.11", "Zr1 | 0.46 1.01 -0.78 | -0.06 -0.05 0.04 | 0.00 0.10 | 2.51 2.42", "C1 | -0.52 -0.14 0.77 | 0.00 0.08 0.02 | 0.00 0.33 | -0.20 -0.76", "Al1 | -2.25 -0.23 1.53 | 0.03 0.03 -0.05 | 0.00 0.04 | 2.55 2.54", "O2 | 1.24 -0.27 -1.98 | 0.01 -0.01 -0.01 | 0.00 0.01 | -1.55 -1.58", "O3 | 1.93 1.31 0.63 | 0.02 0.00 -0.01 | 0.00 0.01 | -1.62 -1.64", "Al2 | 0.26 1.35 1.98 | -0.01 -0.06 0.01 | 0.00 0.06 | 2.56 2.55", "O4 | -1.42 1.33 -1.60 | -0.03 0.03 -0.05 | 0.00 0.01 | -1.63 -1.65", "O5 | 1.36 2.70 -1.65 | 0.00 0.00 0.00 | 0.00 0.00 | -1.65 -1.67", "O6 | -0.43 2.60 0.64 | -0.01 0.01 0.00 | 0.00 0.00 | -1.69 -1.69", "O7 | 2.22 -1.63 0.59 | 0.07 -0.02 0.01 | 0.00 0.01 | -1.68 -1.69", "O8 | -1.23 -1.54 -1.84 | 0.00 0.01 -0.01 | 0.00 0.01 | -1.69 -1.70", "O9 | -0.75 -3.07 0.61 | 0.00 -0.01 0.00 | 0.00 0.00 | -1.70 -1.70", "O10 | 1.22 -0.11 2.70 | 0.06 -0.01 0.06 | 0.00 0.02 | -1.71 -1.73", "Al3 | 2.72 -0.14 4.04 | 0.00 -0.01 0.00 | 0.00 0.00 | 2.58 2.58"]}, "curves_in_HSE06": {"columns": "x | Q in u½Å | the cell's energy in eV above its own minimum, of C_Al–Zr_Al(-2) | of C_Al–Zr_Al(-3). Brackets mark a point that the curve leaves out, as one charge's electrons are changing their state there or before it, and a dash one that wasn't obtained.", "points": ["-1.71 | -2.36 | 2.597 | (6.003)", "-1.25 | -1.73 | 1.398 | 4.390", "-0.82 | -1.13 | 0.599 | 2.909", "-0.39 | -0.54 | 0.140 | 1.735", "0.00 | 0.00 | 0.000 | 0.903", "0.25 | 0.35 | 0.056 | 0.511", "0.50 | 0.69 | 0.226 | 0.228", "0.75 | 1.04 | 0.508 | 0.057", "1.00 | 1.38 | 0.902 | 0.000", "1.39 | 1.92 | 1.739 | 0.142", "1.80 | 2.49 | 2.901 | 0.602", "2.22 | 3.07 | 4.367 | 1.401", "2.66 | 3.67 | 6.188 | 2.600"]}, "host_crystal": {"primitive_cell_Å": ["-4.7596 0.0000 0.0000", "2.3798 -4.1219 0.0000", "-2.3798 1.3740 4.3321"], "supercell_matrix": [[-2, -3, -1], [0, 2, -1], [3, 0, -1]], "nearest_image_Å": 12.7, "means_over_directions_in_r²SCAN": {"optical_permittivity": 3.1, "static_permittivity": 10.1, "mean_longitudinal_optical_phonon_meV": 108}, "masses_of_one_band_and_valley_in_HSE06": {"electron": {"density_of_states": 0.38, "harmonic_mean": 0.38}, "hole": {"density_of_states": 2.1, "harmonic_mean": 0.9}}}, "notes_on_the_results": {"notes_with_values_in_HSE06_unless_they_name_another_method": ["The search for starts, in HSE06 or r²SCAN, met a state a little under its own lowest C_Al–Zr_Al(-2), at this charge or another, in which the host had rearranged further or another defect had formed. That state wasn't taken as a start.", "At the other charge's structure C_Al–Zr_Al(-2) has a lower electronic state than the one whose values are given: by 0.09 eV in DD-r²SCAN (net spin 0 μB).", "The search for starts, in HSE06 or r²SCAN, met a state well under its own lowest C_Al–Zr_Al(-3), at this charge or another, in which the host had rearranged further or another defect had formed. That state wasn't taken as a start."]}, "run_times": ["HSE06 relaxation and search for lower electronic states in our DFT code, 3 runs (190 atoms): 23 to 26 s each on one H100.", "HSE06 in our DFT code: both charges' relaxations, the points of both curves, and the searches for lower electronic states (190 atoms): 182 s on one H100.", "HSE06 relaxation of the perfect supercell, and band edges in the primitive cell, in our DFT code (190 atoms): 22 s on one H200.", "HSE06 electron–phonon couplings with the band edges in our DFT code (190 atoms): 116 s on one H100.", "DD-r²SCAN in our DFT code: both charges' relaxations, the points of both curves, and the searches for lower electronic states (190 atoms): 252 s on one H100.", "DD-r²SCAN relaxation of the perfect supercell, and band edges in the primitive cell, in our DFT code (190 atoms): 14 s on one H200.", "HISS in our DFT code: both charges' relaxations, the points of both curves, and the searches for lower electronic states (190 atoms): 232 s on one H100.", "HISS relaxation of the perfect supercell, and band edges in the primitive cell, in our DFT code (190 atoms): 28 s on one H200.", "r²SCAN in our DFT code: both charges' relaxations, the points of both curves, and the searches for lower electronic states (190 atoms): 801 s on 32 vCPUs (AMD EPYC 9755).", "r²SCAN relaxation of the perfect supercell, and band edges in the primitive cell, in our DFT code (190 atoms): 12 s on 32 vCPUs (AMD EPYC)."]}